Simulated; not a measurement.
{"formula": "TiNiGa", "space_group": "P-62m", "property": "surface energy and work function", "of": {"face": "(1 1 -2 0)", "terminations": ["2 Ti, with Ga at 0.55 Å beneath it as cut", "Ti, with 3 Ni at 0.75 Å beneath it as cut"]}, "method": {"name": "r²SCAN on a slab", "program": "dft", "known_error": "In our r²SCAN tests on four faces of Fe and Ni, work functions were 0.25 to 1.0 eV too low, and Fe's mean surface energy matched measurement; other magnets' are untested."}, "notes": ["The slab was started in the crystal's magnetic order, and no other was tried at the face.", "The surface stress is rough: in our test on one face of a metal, it went from 0.8 to 1.9 N/m with the mesh and the thickness.", "The slab's two sides differ, so its energy and stress are their means, and any pair of numbers is in the order of the terminations.", "The slab is bare and stoichiometric. A learned potential (PET-OMat) chose its cut and starting positions, from which r²SCAN relaxed it, with its middle held. A reconstruction may have been missed, and no other thickness was tried."], "caution": "The crystal's structure or ground state is in some doubt; see the notes after the results.", "values": {"mean_surface_energy_J_per_m2": 2.31, "work_function_eV": [4.06, 4.0], "mean_tensile_surface_stress_averaged_over_directions_N_per_m": 0.9, "outer_atoms_move_out_from_slab_middle_A": [{"Ti": -0.29}, {"Ti": -0.19}]}, "structure": {"cell": {"a": 6.818, "c": 3.04}, "sites": [["Ti", "3f", 0.3897, 0, 0], ["Ni", "1a", 0, 0, 0], ["Ni", "2d", "1/3", "2/3", 0.5], ["Ga", "3g", 0.7242, 0, 0.5]], "relaxed_in": "r²SCAN", "starting_structure": "a measured one from the Crystallography Open Database", "slab": {"atoms": 36, "thickness_A": 13.6, "surface_cell": {"a": 3.04, "b": 11.81, "gamma": 90.0}}}, "ground_state": {"method": "r²SCAN", "program": "dft", "energy_above_hull_meV_per_atom": 0, "magnetic_order": "ferromagnetic", "kind_of_order_is_decided_in_this_method": false}, "notes_on_the_results": {"notes": ["The cut breaks 22.3 Ti–Ga (2.81 Å), 19.5 Ti–Ni (2.60 to 2.66 Å) and 11.1 Ni–Ga (2.42 to 2.49 Å) bonds per nm², for the two new faces together.", "Another cut of this face gives 2.3 J/m², as the mean of its two sides.", "The remaining notes are on the crystal's structure and ground state.", "Learned potentials relaxed some other structures of this formula and put them higher, and DFT didn't calculate them, so one may still be lower.", "The magnetic order is undecided, since the lowest states are too close to rank with confidence. DFT often gives a metal weak moments that the real one lacks, so this one's may not be real."]}, "run_times": {"this_property": ["The learned potential PET-OMat, first guess at the structure, which DFT may not use (9 atoms): 11 s on 4 vCPUs (AMD EPYC).", "The learned potential PET-OMat, screening and relaxations of candidate slabs, 3 runs (at most 96 atoms): from 56 s (1 face) to 2.9 min (10 faces) on 16 vCPUs (AMD EPYC), summing to 5.5 min.", "r²SCAN relaxation in a fixed cell, 5 runs (spin-polarised, cell with vacuum): from 78 s (18 atoms, 72 k-points, 4 steps) to 5.8 min (36 atoms, 48 k-points, 5 steps) on 16 vCPUs (AMD EPYC), summing to 17 min.", "r²SCAN single point, 9 runs (spin-polarised): from 63 s (9 atoms, 1,800 k-points) to 7.1 min (45 atoms, 64 k-points, cell with vacuum) on 16 vCPUs (AMD EPYC), summing to 26 min.", "Together these used 13 vCPU-hours.", "These runs were for 5 cuts of its faces together."]}}